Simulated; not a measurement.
{"formula": "Ag2TiGeO5", "space_group": "Cmc2_1", "property": "relaxed structure and formation energy", "method": {"name": "r²SCAN", "program": "dft", "known_error": "On oxides and halides in our tests, it missed measured formation enthalpies by 0.07 eV per atom and volumes by 1% on average. Its competing phases and elements may have used any of our builds. Put on one zero, their energies agreed within 0.13 meV per atom in nine of ten, but about one magnetic run in fifty ended in another state."}, "notes": ["The hull is built from a list of measured and predicted phases of these elements, in the same method. Most of those were relaxed by a learned potential and then loosely by DFT, which in a few left the potential's cell as it was.", "In our tests the cohesive energies of 22 transition metals missed by 0.4 eV per atom on average, and a compound carries its elements' errors in proportion.", "A label such as Ag1 counts that element's sites, in the structure's order.", "The formation energy is relative to fcc Ag, ω-Ti (lower in r²SCAN than its usual form), diamond Ge and O₂ molecules.", "Our list of phases has no other structure of this formula, so none was compared.", "r²SCAN puts Cu's and Ag's filled d levels too high, so such a compound's gap is typically 0.8 to 1.5 eV too narrow, and can close."], "structure": {"cell": {"a": 3.026, "b": 11.928, "c": 12.451}, "sites": [["Ag", "4a", 0, 0.1108, 0], ["Ag", "4a", 0, 0.174, 0.431], ["Ti", "4a", 0, 0.2313, 0.6923], ["Ge", "4a", 0, 0.4795, 0.2738], ["O", "4a", 0, 0.0478, 0.6963], ["O", "4a", 0, 0.2707, 0.094], ["O", "4a", 0, 0.3169, 0.2937], ["O", "4a", 0, 0.3722, 0.7326], ["O", "4a", 0, 0.4895, 0.9117]], "relaxed_in": "r²SCAN", "before_relaxation": {"source": "a calculated one from the Alexandria database", "space_group": "Cmc2_1", "cell": {"a": 3.068, "b": 12.026, "c": 12.86}, "sites": [["Ag", "4a", 0, 0.1183, 0], ["Ag", "4a", 0, 0.1713, 0.4364], ["Ti", "4a", 0, 0.2358, 0.6995], ["Ge", "4a", 0, 0.4753, 0.2809], ["O", "4a", 0, 0.0526, 0.7054], ["O", "4a", 0, 0.2676, 0.1038], ["O", "4a", 0, 0.3117, 0.2995], ["O", "4a", 0, 0.3763, 0.7394], ["O", "4a", 0, 0.4931, 0.9167]]}}, "values": {"formation_energy_eV_per_atom": -1.693, "energy_above_hull_meV_per_atom": 78, "cohesive_energy_eV_per_atom": 4.86, "band_gap_eV": 1.39, "gap_is_direct": true, "least_direct_gap_eV": 1.39, "density_g_per_cm3": 6.15, "volume_Å3_per_atom": 12.49, "magnetic_order": "none", "dimensions_of_bonding": 3, "is_polar": true, "nearest_neighbours_Å": {"Ti–O": 1.75, "Ge–O": 1.76, "Ag–O": 2.24}, "neighbours": {"Ag1": "3 O (1 at 2.24 and 2 at 2.36 Å) and 4 Ag (2 at 3.03 and 2 at 3.10 Å)", "Ag2": "7 O (5 at 2.41 to 2.62 and 2 at 2.95 Å) and 4 Ag (2 at 3.03 and 2 at 3.10 Å)", "Ti": "6 O at 1.75 to 2.19 Å [TiO₆ octahedron, uneven bonds, angles 73 to 102°]", "Ge": "5 O at 1.76 to 1.96 Å [GeO₅ trigonal bipyramid]", "O1": "2 Ge at 1.82 Å (112° apart) and 1 Ti at 2.19 Å", "O2": "2 Ti at 1.95 Å (102° apart) and 3 Ag (1 at 2.24 and 2 at 2.62 Å)", "O3": "1 Ge at 1.96 Å, 2 Ti at 2.05 Å and 1 Ag at 2.41 Å", "O4": "1 Ti at 1.75 Å, 1 Ge at 1.84 Å (Ti–O–Ge 180°) and 2 Ag at 2.95 Å", "O5": "1 Ge at 1.76 Å and 4 Ag (2 at 2.36 and 2 at 2.48 Å)"}, "shortest_distances_of_other_pairs_Å": {"Ti–Ti": 3.03, "Ge–Ge": 3.03, "Ti–Ge": 3.1, "Ag–Ti": 3.32, "Ag–Ge": 3.37}, "lowest_mixture_of_other_formulas": [{"formula": "Ag4GeO4", "space_group": "P4_2/n", "share_of_atoms": 0.5, "formation_energy_eV_per_atom": -0.717, "structure_is_by_analogy": true}, {"formula": "TiO2", "space_group": "I4_1/amd", "share_of_atoms": 0.333, "formation_energy_eV_per_atom": -3.326, "structure_is_from": "the Materials Project"}, {"formula": "GeO2", "space_group": "P4_2/mnm", "share_of_atoms": 0.167, "formation_energy_eV_per_atom": -1.818, "structure_is_from": "the Materials Project"}], "energy_above_that_mixture_meV_per_atom": 78}, "notes_on_the_results": {"notes": ["DFT reaches this structure both by itself and after a learned potential has taken the relaxation's first steps. No distortion of lower symmetry was looked for, except any that an order of spins or orbitals brings, so the crystal may be unstable against one.", "Through its 3 O, Ag1 shares an edge with 1 Ag, and corners with 6 Ag (Ag–O–Ag 79 to 146°), 2 Ti and 2 Ge. Through its 7 O, Ag2 shares faces with 2 Ag, edges with 1 Ag, 3 Ti and 2 Ge, and corners with 4 Ag, 2 Ti and 1 Ge. Through its 6 O, Ti shares edges with 3 Ag, 2 Ti and 2 Ge, and corners with 4 Ag and 1 Ge. Through its 5 O, Ge shares edges with 2 Ag and 2 Ti, and corners with 3 Ag, 1 Ti and 2 Ge (Ge–O–Ge 112°).", "The Ag₄GeO₄ in the mixture lies 17 meV per atom below a measured form, which is in space group P-1 (COD 8103406).", "The TiO₂ in the mixture lies 14 meV per atom below its usual form, which is in space group P4_2/mnm (COD 9001681).", "No moments survive from a start with parallel spins.", "The band gap is direct, at Γ."]}, "run_times": {"relaxation_and_ground_state": ["The learned potential PET-MAD, first guess at the structure, which DFT may not use (18 atoms): 17 s on 4 vCPUs (AMD EPYC).", "r²SCAN single point, 3 runs (18 atoms): from 24 s (40 k-points, spin-polarised) to 36 s (225 k-points) on 4 vCPUs (AMD EPYC), summing to 87 s.", "r²SCAN relaxation, 2 runs (18 atoms, 40 k-points): 35 s (6 steps) and 41 s (8 steps) on 4 vCPUs.", "r²SCAN single point with band energies (18 atoms, 48 k-points, bands at 84 k-points): 14 s on 16 vCPUs (AMD EPYC).", "r²SCAN single point with band energies (18 atoms, 48 k-points, bands at 4 k-points): 18 s on 4 vCPUs (AMD EPYC).", "Together these used 17 vCPU-minutes."]}}